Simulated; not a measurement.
{"formula": "NiCu2Zn", "space_group": "P4/mmm", "property": "surface energy and work function", "of": {"face": "(1 0 0)", "terminations": ["NiCu, with CuZn at 1.77 Å beneath it as cut", "CuZn, with NiCu at 1.77 Å beneath it as cut"]}, "method": {"name": "r²SCAN on a slab", "program": "dft", "known_error": "In our r²SCAN tests, work functions were 0.2 eV too low on average and up to 0.7 (37 faces of 16 crystals), and five elements' mean surface energies within 21% of measurement; compounds' are untested."}, "notes": ["The slab has no spin, so any moment that Ni would take up at the face is left out.", "The surface stress is rough: in our test on one face of a metal, it went from 0.8 to 1.9 N/m with the mesh and the thickness.", "The cut breaks 15.4 Cu–Cu (2.51 Å), 15.4 Cu–Zn (2.55 Å), 15.4 Ni–Cu (2.55 Å) and 15.4 Ni–Zn (2.51 Å) bonds per nm², for the two new faces together.", "The slab's two sides differ, so its energy and stress are their means, and any pair of numbers is in the order of the terminations.", "The slab is bare and stoichiometric. A learned potential (PET-OMat) chose its cut and starting positions, from which r²SCAN relaxed it, with its middle held. A reconstruction may have been missed, and no other thickness was tried."], "values": {"mean_surface_energy_J_per_m2": 1.92, "work_function_eV": [4.74, 4.25], "mean_tensile_surface_stress_averaged_over_directions_N_per_m": 1.6, "outer_atoms_move_out_from_slab_middle_A": [{"Ni": -0.11, "Cu": -0.01}, {"Cu": -0.08, "Zn": -0.02}]}, "structure": {"cell": {"a": 3.543, "c": 3.665}, "sites": [["Ni", "1a", 0, 0, 0], ["Cu", "2e", 0, 0.5, 0.5], ["Zn", "1c", 0.5, 0.5, 0]], "relaxed_in": "r²SCAN", "starting_structure": "a measured one from the Crystallography Open Database", "slab": {"atoms": 16, "thickness_A": 14.2, "surface_cell": {"a": 3.54, "b": 3.67, "gamma": 90.0}}}, "ground_state": {"method": "r²SCAN", "program": "dft", "energy_above_hull_meV_per_atom": 6, "magnetic_order": "none"}, "run_times": {"this_property": ["The learned potential PET-OMat, first guess at the structure, which DFT may not use (4 atoms): 15 s on 4 vCPUs (Intel Xeon).", "The learned potential PET-OMat, screening and relaxations of candidate slabs, 3 runs (at most 112 atoms): from 18 s (1 face) to 76 s (13 faces) on 16 vCPUs (Intel Xeon), summing to 1.9 min.", "r²SCAN relaxation in a fixed cell, 3 runs (cell with vacuum, 4 steps): from 20 s (16 atoms, 121 k-points) to 35 s (28 atoms, 64 k-points) on 16 vCPUs (AMD EPYC), summing to 84 s.", "r²SCAN single point, 2 runs (cell with vacuum): 27 s (16 atoms, 240 k-points) and 38 s (28 atoms, 121 k-points) on 16 vCPUs (AMD EPYC).", "r²SCAN single point, 4 runs: from 14 s (4 atoms, 4,608 k-points) to 48 s (4 atoms, 3,872 k-points) on 4 vCPUs (AMD EPYC), summing to 2.1 min.", "Together these used 80 vCPU-minutes.", "These runs were for 3 cuts of its faces together."]}}